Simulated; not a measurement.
{"formula": "BaRu2Al9", "space_group": "P6/mmm", "property": "Bader charges", "method": {"name": "r²SCAN, with Bader's analysis of the density", "program": "our DFT code", "known_error": "In our tests on over 100 crystals, our DFT code's and VASP's mean charges of an element differed by 0.01 e in the median, and by about 0.3 e at most, in perchlorates, where our DFT code's match a calculation with all the electrons."}, "notes": ["Sites are numbered by element in the order of the structure's list, and are given only where an element's atoms differ by 0.05 e or more.", "A Bader charge is not an oxidation state: in a salt it's usually smaller, and in an alloy it also counts how the atoms share the space.", "Our own script averages the atoms' charges, and gives any maximum of the density on a bond between two like atoms of a non-metal or metalloid to those atoms.", "Electrons between the atoms, as in an electride, count as an atom's unless the density has a maximum there."], "structure": {"cell": {"a": 8.163, "c": 4.018}, "sites": [["Ba", "1a", 0, 0, 0], ["Ru", "2c", "1/3", "2/3", 0], ["Al", "3f", 0.5, 0, 0], ["Al", "6m", 0.2144, 0.4288, 0.5]], "relaxed_in": "r²SCAN", "starting_structure": "a calculated one from the Alexandria database"}, "values": {"mean_charges_e": {"Ba": 1.22, "Ru": -5.35, "Al": 1.05}, "charges_of_unlike_sites_e": {"Al1": 1.65, "Al2": 0.75}, "mean_basin_volumes_Å3": {"Ba": 28.2, "Ru": 40.4, "Al": 13.7}}, "ground_state": {"method": "r²SCAN", "program": "our DFT code", "energy_above_hull_meV_per_atom": 36, "magnetic_order": "none"}, "run_times": {"this_property": ["Our DFT code, r²SCAN single point with Bader charges (12 atoms, 432 k-points): 27 s on 4 vCPUs (AMD EPYC)."]}}